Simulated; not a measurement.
{"material": "amorphous Sc₀.₆Al₀.₄O₁.₅ on AlGaAs₂", "family": "amorphous insulators on silicon, germanium and other cubic channels", "design": {"channel": "AlGaAs2", "host": "Sc", "guest": "Al", "share": 0.4, "nitrogen": 0}, "what": "one periodic stack of amorphous Sc₀.₆Al₀.₄O₁.₅ and AlGaAs₂(001), with two interfaces", "formula": "Al47Ga24Sc35As40O99", "method": "A stack is periodic, with two abrupt interfaces on AlGaAs₂(001), and has no native oxide, interlayer, hydrogen or fixed charge. Both of the channel's faces end in Al and Ga. The insulator has just enough extra anions to take the electrons of the faces' cut bonds. The channel is an unstrained, ordered cell of eight atoms, and not a random alloy. The insulator was melted and quenched between the faces by the learned potential PET-MAD, with every mass set to 25 u, under restraints that keep the channel whole, its back bonds free of anions, the anions apart and the film unpolarised. Then r²SCAN relaxed it for up to about eight steps at one k-point, with the channel's inner planes held, and lined up the two sides by the potentials at their atoms. The insulator's edges are medians over 6 cells of the glass alone, which PET-MAD quenched and r²SCAN relaxed. They are from PBE0 with 1/ε∞ of exact exchange, in one snapshot of PET-MAD's zero-point and 300 K vibrations. The channel's edges are HSE06's at r²SCAN's lattice, with the valence edge raised as spin–orbit coupling raises r²SCAN's. The code is our DFT code, but for the channel's lattice and spin–orbit shift and the glass's ε∞, which are VASP's.", "check_against_measurements": {"summary": "This method failed its check, against internal photoemission from one group on 12 channels and photoemission from seven groups on silicon. Between channels, a change in the insulator's conduction edge over the channel's valence edge was 0.68 eV off (root mean square), where 0.5 was allowed and predicting no change gives 0.70. A change of insulator was 0.69 eV off for electrons, against 0.64, and 0.87 for holes, against 0.92. Without silica, both were about twice as far off as predicting no change. Against internal photoemission, the conduction edges of insulators other than silica lay 0.5 eV too low on silicon, on average, and 0.5 eV too high on germanium. Barriers for holes were 0.7 eV too high on average, and Al₂O₃'s and HfO₂'s on silicon 0.9 to 2.3 eV too high. Nine of the alloy channels weren't compared, SiGe among them. The channel's gap, which the barrier for electrons subtracts, is unchecked, as are the density, the permittivity and the bonds.", "properties": {}}, "caveats": ["The potential feels no long-range field, and it sets where the ions near the interface end up, and so the interface's dipole. Melting eight pairs again in r²SCAN moved their mean barriers by up to 0.7 eV, and the standard errors leave that out.", "A stack has a gap if r²SCAN gives it over 0.3 eV at its one k-point. The others are averaged in, and the mean is unsound if they are the majority.", "By our own rule, a cell is partly crystallised if its cations' strongest Bragg peak is over half a perfect crystal's. Glassy ones have 0.15 to 0.4 of it, and some lie between.", "The hybrid's gaps of these glasses can miss those of real films by about 2 eV either way. Silica's is 9.9 eV against a measured 8.9 (Afanas'ev and Stesmans, 2000)."], "this_stack": {"electron_barrier_ev": 1.906, "hole_barrier_ev": 2.811, "r2scan_gap_at_one_k_point_ev": 1.979}, "mean_of_all_stacks": {"electron_barrier_ev": 1.569, "hole_barrier_ev": 3.147, "percent_with_a_gap": 100.0}, "partly_crystallised": false, "strongest_bragg_peak_of_the_cations": 0.274, "mean_atom_of_the_channel_faces": {"bonds_to_insulator_anions": 1.875, "bonds_to_insulator_cations": 0.188, "bonds_along_the_face": 0.0, "share_with_under_four_bonds": 0.188}, "largest_force_left_ev_angstrom": 0.189, "quench_ps": 13.8, "structure_from_learned_potential": {"lattice_angstrom": [[11.347, 0.0, 0.0], [0.0, 11.347, 0.0], [0.0, 0.0, 32.541]], "sites_fractional": [["Al", 0.0445, 0.0238, 0.4456], ["Ga", 0.2336, 0.2425, 0.4286], ["Al", 0.0205, 0.5239, 0.4351], ["Ga", 0.248, 0.7345, 0.43], ["Al", 0.5166, 0.0041, 0.4418], ["Ga", 0.7364, 0.2006, 0.438], ["Al", 0.5308, 0.5025, 0.4352], ["Ga", 0.7275, 0.7271, 0.4396], ["As", 0.1166, 0.378, 0.3891], ["As", 0.3808, 0.1197, 0.3948], ["As", 0.1292, 0.8813, 0.395], ["As", 0.3866, 0.614, 0.3922], ["As", 0.6333, 0.3568, 0.3943], ["As", 0.8892, 0.1113, 0.3955], ["As", 0.6168, 0.8653, 0.3943], ["As", 0.8734, 0.6289, 0.3941], ["Al", 0.9939, 0.2461, 0.3488], ["Ga", 0.2533, 0.0012, 0.3494], ["Al", 0.9986, 0.7537, 0.3505], ["Ga", 0.2501, 0.4972, 0.3482], ["Al", 0.4996, 0.2474, 0.3494], ["Ga", 0.7509, 0.9936, 0.3518], ["Al", 0.4993, 0.7482, 0.3481], ["Ga", 0.752, 0.4967, 0.3508], ["As", 0.1246, 0.125, 0.3051], ["As", 0.3754, 0.375, 0.3051], ["As", 0.1246, 0.625, 0.3051], ["As", 0.3754, 0.875, 0.3051], ["As", 0.6246, 0.125, 0.3051], ["As", 0.8754, 0.375, 0.3051], ["As", 0.6246, 0.625, 0.3051], ["As", 0.8754, 0.875, 0.3051], ["Al", 0.0, 0.0, 0.2615], ["Ga", 0.25, 0.25, 0.2615], ["Al", 0.0, 0.5, 0.2615], ["Ga", 0.25, 0.75, 0.2615], ["Al", 0.5, 0.0, 0.2615], ["Ga", 0.75, 0.25, 0.2615], ["Al", 0.5, 0.5, 0.2615], ["Ga", 0.75, 0.75, 0.2615], ["As", 0.1246, 0.375, 0.2179], ["As", 0.3754, 0.125, 0.2179], ["As", 0.1246, 0.875, 0.2179], ["As", 0.3754, 0.625, 0.2179], ["As", 0.6246, 0.375, 0.2179], ["As", 0.8754, 0.125, 0.2179], ["As", 0.6246, 0.875, 0.2179], ["As", 0.8754, 0.625, 0.2179], ["Al", 0.0, 0.25, 0.1744], ["Ga", 0.25, 0.0, 0.1744], ["Al", 0.0, 0.75, 0.1744], ["Ga", 0.25, 0.5, 0.1744], ["Al", 0.5, 0.25, 0.1744], ["Ga", 0.75, 0.0, 0.1744], ["Al", 0.5, 0.75, 0.1744], ["Ga", 0.75, 0.5, 0.1744], ["As", 0.1246, 0.125, 0.1308], ["As", 0.3754, 0.375, 0.1308], ["As", 0.1246, 0.625, 0.1308], ["As", 0.3754, 0.875, 0.1308], ["As", 0.6246, 0.125, 0.1308], ["As", 0.8754, 0.375, 0.1308], ["As", 0.6246, 0.625, 0.1308], ["As", 0.8754, 0.875, 0.1308], ["Al", 0.0048, 0.9993, 0.0862], ["Ga", 0.2484, 0.2555, 0.0862], ["Al", 0.004, 0.4973, 0.0881], ["Ga", 0.2615, 0.7433, 0.0856], ["Al", 0.4965, 0.0037, 0.0864], ["Ga", 0.7516, 0.2501, 0.0874], ["Al", 0.4969, 0.5023, 0.0849], ["Ga", 0.7563, 0.7465, 0.0883], ["As", 0.1276, 0.3825, 0.0415], ["As", 0.3869, 0.1478, 0.0418], ["As", 0.1342, 0.8727, 0.043], ["As", 0.3963, 0.6387, 0.037], ["As", 0.6202, 0.3669, 0.0434], ["As", 0.8937, 0.1395, 0.0425], ["As", 0.6317, 0.8716, 0.0432], ["As", 0.8877, 0.6282, 0.046], ["Al", 0.9846, 0.2903, 0.9935], ["Ga", 0.2922, 0.9826, 0.0121], ["Al", 0.0273, 0.7344, 0.998], ["Ga", 0.2403, 0.5302, 0.0012], ["Al", 0.5355, 0.2352, 0.9885], ["Ga", 0.73, 0.04, 0.014], ["Al", 0.5999, 0.7297, 0.9878], ["Ga", 0.7635, 0.4885, 0.0104], ["O", 0.1383, 0.1389, 0.4623], ["O", 0.1005, 0.0368, 0.7427], ["O", 0.6848, 0.2394, 0.8653], ["O", 0.7013, 0.4238, 0.9161], ["Sc", 0.3472, 0.0483, 0.6689], ["Al", 0.6114, 0.1387, 0.6304], ["O", 0.4057, 0.6476, 0.7975], ["O", 0.4024, 0.9426, 0.9762], ["O", 0.0975, 0.2874, 0.6434], ["O", 0.2974, 0.2884, 0.5531], ["O", 0.7961, 0.2456, 0.4887], ["O", 0.207, 0.7768, 0.7597], ["Sc", 0.2359, 0.3481, 0.676], ["Sc", 0.5387, 0.6401, 0.7537], ["O", 0.4256, 0.8149, 0.9044], ["Sc", 0.8337, 0.2525, 0.8299], ["Sc", 0.6918, 0.2902, 0.5384], ["O", 0.126, 0.6332, 0.9769], ["O", 0.0389, 0.9179, 0.8408], ["O", 0.2574, 0.5231, 0.6964], ["O", 0.6422, 0.5918, 0.4588], ["Sc", 0.982, 0.2972, 0.5934], ["Sc", 0.5473, 0.9372, 0.7133], ["O", 0.7091, 0.0214, 0.7204], ["Sc", 0.91, 0.8432, 0.5291], ["O", 0.9694, 0.4644, 0.5702], ["O", 0.0638, 0.3681, 0.7196], ["O", 0.8746, 0.3963, 0.9796], ["O", 0.7988, 0.0296, 0.539], ["Sc", 0.7426, 0.4545, 0.765], ["O", 0.5761, 0.6987, 0.612], ["O", 0.1603, 0.744, 0.6649], ["O", 0.099, 0.0048, 0.6549], ["O", 0.8271, 0.6409, 0.6457], ["O", 0.3557, 0.2415, 0.7932], ["Al", 0.3806, 0.557, 0.6663], ["Al", 0.9818, 0.3011, 0.6811], ["O", 0.68, 0.7743, 0.9412], ["O", 0.5016, 0.6073, 0.6958], ["O", 0.2907, 0.4851, 0.9493], ["O", 0.5895, 0.6258, 0.8828], ["O", 0.4561, 0.4951, 0.5694], ["Sc", 0.1631, 0.0448, 0.5946], ["Al", 0.1501, 0.6644, 0.5015], ["Sc", 0.6483, 0.0604, 0.8562], ["O", 0.9219, 0.8948, 0.5918], ["O", 0.32, 0.0103, 0.8937], ["Al", 0.4389, 0.9643, 0.9258], ["O", 0.6398, 0.1282, 0.9821], ["O", 0.6424, 0.0781, 0.4576], ["O", 0.129, 0.6287, 0.4482], ["Sc", 0.1028, 0.9085, 0.7849], ["O", 0.2252, 0.2625, 0.8833], ["Sc", 0.8675, 0.7319, 0.7285], ["O", 0.5439, 0.0492, 0.5885], ["O", 0.9763, 0.9895, 0.4915], ["O", 0.5563, 0.2683, 0.6003], ["O", 0.8993, 0.4121, 0.7899], ["O", 0.6449, 0.5824, 0.9784], ["Al", 0.5977, 0.536, 0.5105], ["Sc", 0.1558, 0.6489, 0.7186], ["O", 0.1627, 0.8006, 0.9113], ["O", 0.6978, 0.4649, 0.5426], ["Sc", 0.8918, 0.4354, 0.9179], ["O", 0.1793, 0.8682, 0.5962], ["Sc", 0.5386, 0.881, 0.6128], ["O", 0.3096, 0.116, 0.6155], ["O", 0.9813, 0.6053, 0.7297], ["O", 0.78, 0.382, 0.7131], ["Sc", 0.3595, 0.8532, 0.7805], ["Al", 0.6792, 0.7541, 0.5346], ["O", 0.0423, 0.7439, 0.5244], ["Sc", 0.1702, 0.5969, 0.9135], ["O", 0.0003, 0.112, 0.5809], ["O", 0.2775, 0.3083, 0.4778], ["O", 0.6791, 0.886, 0.8403], ["O", 0.4944, 0.2895, 0.9395], ["O", 0.7219, 0.6324, 0.7412], ["O", 0.5525, 0.188, 0.5248], ["O", 0.8887, 0.813, 0.884], ["O", 0.288, 0.2003, 0.7001], ["O", 0.9262, 0.8082, 0.9695], ["Sc", 0.8233, 0.5565, 0.589], ["O", 0.5226, 0.0576, 0.6666], ["Sc", 0.6608, 0.653, 0.6609], ["Al", 0.019, 0.4678, 0.7584], ["Al", 0.6785, 0.575, 0.9237], ["O", 0.8077, 0.6947, 0.5557], ["O", 0.9414, 0.2986, 0.8758], ["Al", 0.5989, 0.3217, 0.8995], ["O", 0.6585, 0.8418, 0.6716], ["O", 0.1851, 0.5243, 0.5238], ["O", 0.0464, 0.2349, 0.9501], ["Al", 0.2844, 0.8572, 0.8844], ["Sc", 0.3329, 0.8936, 0.524], ["O", 0.7535, 0.8029, 0.489], ["O", 0.3863, 0.8753, 0.6535], ["O", 0.3069, 0.538, 0.8688], ["O", 0.485, 0.4561, 0.4847], ["Sc", 0.5945, 0.8101, 0.8861], ["O", 0.0668, 0.2791, 0.5301], ["Sc", 0.3197, 0.1299, 0.8458], ["O", 0.395, 0.806, 0.5734], ["O", 0.6327, 0.877, 0.5595], ["O", 0.9231, 0.8356, 0.7745], ["O", 0.0865, 0.6544, 0.859], ["Sc", 0.6223, 0.0229, 0.5238], ["O", 0.7556, 0.0451, 0.631], ["O", 0.8334, 0.6045, 0.9227], ["Sc", 0.5241, 0.2818, 0.8078], ["O", 0.4969, 0.1226, 0.8366], ["O", 0.674, 0.2345, 0.6692], ["Sc", 0.8567, 0.9051, 0.8275], ["Al", 0.4596, 0.656, 0.5791], ["Al", 0.0127, 0.0331, 0.6985], ["O", 0.381, 0.9943, 0.7344], ["O", 0.884, 0.3594, 0.6428], ["Sc", 0.7498, 0.1948, 0.7233], ["Al", 0.0814, 0.2953, 0.9025], ["Al", 0.8581, 0.0397, 0.5892], ["O", 0.4876, 0.3756, 0.8644], ["O", 0.5208, 0.8153, 0.7567], ["Al", 0.283, 0.7848, 0.6269], ["O", 0.0687, 0.4527, 0.9131], ["O", 0.9217, 0.1628, 0.6998], ["Al", 0.0477, 0.439, 0.5241], ["Al", 0.0448, 0.7979, 0.8749], ["O", 0.4668, 0.952, 0.4901], ["O", 0.5804, 0.9882, 0.907], ["O", 0.9729, 0.467, 0.48], ["O", 0.3999, 0.4104, 0.6488], ["Sc", 0.2228, 0.6337, 0.8181], ["O", 0.2708, 0.7616, 0.4883], ["O", 0.2767, 0.8063, 0.8347], ["Sc", 0.3409, 0.3846, 0.9042], ["O", 0.2564, 0.0155, 0.8047], ["O", 0.5505, 0.6687, 0.531], ["O", 0.8219, 0.079, 0.8286], ["Al", 0.206, 0.2068, 0.5129], ["O", 0.6501, 0.4719, 0.6344], ["Al", 0.5144, 0.4123, 0.6121], ["Sc", 0.4781, 0.5498, 0.8419], ["Al", 0.7682, 0.9532, 0.6749], ["Sc", 0.035, 0.8418, 0.6351], ["Sc", 0.339, 0.4267, 0.5211], ["Sc", 0.272, 0.1254, 0.7545], ["Sc", 0.9205, 0.1499, 0.5172], ["Al", 0.7402, 0.372, 0.6611], ["O", 0.6922, 0.2655, 0.7793], ["O", 0.3481, 0.6418, 0.6223], ["O", 0.824, 0.2333, 0.5719], ["O", 0.5768, 0.4807, 0.7928], ["O", 0.2573, 0.0637, 0.5355], ["O", 0.9127, 0.9017, 0.6882], ["Al", 0.839, 0.759, 0.9309], ["O", 0.1469, 0.5351, 0.7771], ["Sc", 0.4216, 0.1699, 0.5681]]}, "structure_after_r2scan": {"lattice_angstrom": [[11.347, 0.0, 0.0], [0.0, 11.347, 0.0], [0.0, 0.0, 32.541]], "sites_fractional": [["Al", 0.0265, 0.025, 0.4443], ["Ga", 0.224, 0.2391, 0.4276], ["Al", 0.008, 0.5182, 0.4318], ["Ga", 0.2328, 0.7307, 0.4291], ["Al", 0.5069, 0.0036, 0.44], ["Ga", 0.7215, 0.2009, 0.4368], ["Al", 0.5126, 0.503, 0.4332], ["Ga", 0.7164, 0.7233, 0.4437], ["As", 0.1126, 0.3763, 0.3876], ["As", 0.3741, 0.1204, 0.3941], ["As", 0.1205, 0.8817, 0.3949], ["As", 0.3757, 0.6175, 0.391], ["As", 0.6239, 0.3583, 0.3942], ["As", 0.8784, 0.114, 0.3948], ["As", 0.6149, 0.8633, 0.3959], ["As", 0.8622, 0.6312, 0.3945], ["Al", 0.9908, 0.2435, 0.3481], ["Ga", 0.2495, 0.9986, 0.3493], ["Al", 0.9942, 0.7511, 0.3507], ["Ga", 0.2469, 0.4952, 0.3472], ["Al", 0.4959, 0.2458, 0.3489], ["Ga", 0.747, 0.9908, 0.3516], ["Al", 0.4982, 0.7477, 0.3484], ["Ga", 0.7475, 0.4956, 0.3507], ["As", 0.1246, 0.125, 0.3051], ["As", 0.3754, 0.375, 0.3051], ["As", 0.1246, 0.625, 0.3051], ["As", 0.3754, 0.875, 0.3051], ["As", 0.6246, 0.125, 0.3051], ["As", 0.8754, 0.375, 0.3051], ["As", 0.6246, 0.625, 0.3051], ["As", 0.8754, 0.875, 0.3051], ["Al", 0.0, 0.0, 0.2615], ["Ga", 0.25, 0.25, 0.2615], ["Al", 0.0, 0.5, 0.2615], ["Ga", 0.25, 0.75, 0.2615], ["Al", 0.5, 0.0, 0.2615], ["Ga", 0.75, 0.25, 0.2615], ["Al", 0.5, 0.5, 0.2615], ["Ga", 0.75, 0.75, 0.2615], ["As", 0.1246, 0.375, 0.2179], ["As", 0.3754, 0.125, 0.2179], ["As", 0.1246, 0.875, 0.2179], ["As", 0.3754, 0.625, 0.2179], ["As", 0.6246, 0.375, 0.2179], ["As", 0.8754, 0.125, 0.2179], ["As", 0.6246, 0.875, 0.2179], ["As", 0.8754, 0.625, 0.2179], ["Al", 0.0, 0.25, 0.1744], ["Ga", 0.25, 0.0, 0.1744], ["Al", 0.0, 0.75, 0.1744], ["Ga", 0.25, 0.5, 0.1744], ["Al", 0.5, 0.25, 0.1744], ["Ga", 0.75, 0.0, 0.1744], ["Al", 0.5, 0.75, 0.1744], ["Ga", 0.75, 0.5, 0.1744], ["As", 0.1246, 0.125, 0.1308], ["As", 0.3754, 0.375, 0.1308], ["As", 0.1246, 0.625, 0.1308], ["As", 0.3754, 0.875, 0.1308], ["As", 0.6246, 0.125, 0.1308], ["As", 0.8754, 0.375, 0.1308], ["As", 0.6246, 0.625, 0.1308], ["As", 0.8754, 0.875, 0.1308], ["Al", 0.0028, 0.9996, 0.0865], ["Ga", 0.2457, 0.2574, 0.0872], ["Al", 0.0019, 0.498, 0.0879], ["Ga", 0.2598, 0.7451, 0.0854], ["Al", 0.4968, 0.0021, 0.0863], ["Ga", 0.7503, 0.2496, 0.0876], ["Al", 0.4961, 0.5026, 0.0847], ["Ga", 0.7539, 0.7485, 0.0882], ["As", 0.123, 0.3797, 0.0414], ["As", 0.3829, 0.1474, 0.0436], ["As", 0.1265, 0.87, 0.0429], ["As", 0.3932, 0.6378, 0.0358], ["As", 0.6153, 0.3628, 0.0438], ["As", 0.889, 0.1372, 0.0426], ["As", 0.6278, 0.8692, 0.0423], ["As", 0.8818, 0.6265, 0.0457], ["Al", 0.9771, 0.2861, 0.9942], ["Ga", 0.2812, 0.9865, 0.0138], ["Al", 0.0196, 0.7313, 0.9976], ["Ga", 0.2332, 0.5282, 0.0016], ["Al", 0.5267, 0.2289, 0.9899], ["Ga", 0.7263, 0.0372, 0.0127], ["Al", 0.5878, 0.7201, 0.989], ["Ga", 0.757, 0.485, 0.0107], ["O", 0.1277, 0.134, 0.4596], ["O", 0.069, 0.0516, 0.7421], ["O", 0.6597, 0.2301, 0.8631], ["O", 0.6874, 0.4124, 0.9148], ["Sc", 0.2985, 0.0534, 0.6687], ["Al", 0.5773, 0.1434, 0.6309], ["O", 0.3863, 0.6232, 0.7967], ["O", 0.3919, 0.9512, 0.9778], ["O", 0.0636, 0.309, 0.6446], ["O", 0.2706, 0.2878, 0.552], ["O", 0.7752, 0.2485, 0.4878], ["O", 0.179, 0.7794, 0.7633], ["Sc", 0.2017, 0.36, 0.679], ["Sc", 0.5119, 0.6418, 0.7539], ["O", 0.4122, 0.8077, 0.9101], ["Sc", 0.8142, 0.2425, 0.8309], ["Sc", 0.6606, 0.28, 0.5353], ["O", 0.1182, 0.6293, 0.977], ["O", 0.0212, 0.9056, 0.8386], ["O", 0.237, 0.5338, 0.6984], ["O", 0.6219, 0.5917, 0.4582], ["Sc", 0.9591, 0.2958, 0.5935], ["Sc", 0.5069, 0.9451, 0.7109], ["O", 0.6721, 0.0261, 0.7181], ["Sc", 0.8908, 0.8523, 0.5275], ["O", 0.9448, 0.4542, 0.5648], ["O", 0.0396, 0.3785, 0.7202], ["O", 0.8666, 0.3917, 0.9798], ["O", 0.7723, 0.0371, 0.5387], ["Sc", 0.7191, 0.4454, 0.767], ["O", 0.5403, 0.7055, 0.6114], ["O", 0.1175, 0.7464, 0.6712], ["O", 0.0848, 0.0124, 0.656], ["O", 0.8047, 0.7074, 0.6706], ["O", 0.3348, 0.2386, 0.7947], ["Al", 0.3574, 0.5649, 0.6668], ["Al", 0.9436, 0.3275, 0.6818], ["O", 0.6671, 0.7679, 0.9425], ["O", 0.4844, 0.6148, 0.6937], ["O", 0.2785, 0.4789, 0.9497], ["O", 0.5732, 0.6164, 0.8834], ["O", 0.4246, 0.5008, 0.5692], ["Sc", 0.1296, 0.0304, 0.5934], ["Al", 0.1248, 0.6618, 0.4995], ["Sc", 0.6279, 0.0485, 0.8547], ["O", 0.8937, 0.8969, 0.5912], ["O", 0.3099, 0.0028, 0.8935], ["Al", 0.4264, 0.9606, 0.9273], ["O", 0.6361, 0.1279, 0.9816], ["O", 0.6306, 0.0779, 0.4569], ["O", 0.1138, 0.6245, 0.4458], ["Sc", 0.0643, 0.912, 0.7805], ["O", 0.2087, 0.2536, 0.8829], ["Sc", 0.8321, 0.7175, 0.7307], ["O", 0.5158, 0.0509, 0.5876], ["O", 0.9556, 0.9939, 0.4906], ["O", 0.5236, 0.2718, 0.5992], ["O", 0.8766, 0.4026, 0.7922], ["O", 0.6348, 0.5736, 0.9782], ["Al", 0.5683, 0.5415, 0.5085], ["Sc", 0.1266, 0.6466, 0.7242], ["O", 0.1491, 0.7977, 0.9111], ["O", 0.6644, 0.4561, 0.5379], ["Sc", 0.8777, 0.4264, 0.9182], ["O", 0.1374, 0.8553, 0.6002], ["Sc", 0.4978, 0.8864, 0.6125], ["O", 0.2748, 0.1086, 0.6127], ["O", 0.9539, 0.5984, 0.7359], ["O", 0.7663, 0.3846, 0.7116], ["Sc", 0.3287, 0.8666, 0.7813], ["Al", 0.6597, 0.7453, 0.5441], ["O", 0.0117, 0.7417, 0.5192], ["Sc", 0.1565, 0.5891, 0.9142], ["O", 0.9687, 0.1131, 0.5821], ["O", 0.2598, 0.305, 0.4773], ["O", 0.66, 0.8734, 0.8407], ["O", 0.48, 0.2804, 0.9409], ["O", 0.6915, 0.6221, 0.7492], ["O", 0.521, 0.1811, 0.5232], ["O", 0.874, 0.804, 0.8843], ["O", 0.2514, 0.2079, 0.7001], ["O", 0.9172, 0.7996, 0.9681], ["Sc", 0.7841, 0.5072, 0.5815], ["O", 0.479, 0.0679, 0.6652], ["Sc", 0.6346, 0.6706, 0.659], ["Al", 0.9965, 0.4656, 0.763], ["Al", 0.664, 0.5632, 0.9236], ["O", 0.7695, 0.6691, 0.5705], ["O", 0.924, 0.2875, 0.8764], ["Al", 0.5819, 0.3105, 0.9003], ["O", 0.6127, 0.8562, 0.6677], ["O", 0.1589, 0.521, 0.5216], ["O", 0.0356, 0.2287, 0.9505], ["Al", 0.2756, 0.8489, 0.8865], ["Sc", 0.3131, 0.8942, 0.5196], ["O", 0.7413, 0.784, 0.4967], ["O", 0.3461, 0.8788, 0.6546], ["O", 0.291, 0.5291, 0.8697], ["O", 0.457, 0.4624, 0.4823], ["Sc", 0.5776, 0.8011, 0.8882], ["O", 0.0445, 0.2709, 0.5277], ["Sc", 0.3016, 0.1221, 0.8457], ["O", 0.3704, 0.8134, 0.5689], ["O", 0.6176, 0.8783, 0.5632], ["O", 0.895, 0.8431, 0.7723], ["O", 0.0746, 0.6502, 0.8599], ["Sc", 0.5948, 0.0158, 0.5251], ["O", 0.722, 0.0531, 0.6306], ["O", 0.8179, 0.5956, 0.9218], ["Sc", 0.5071, 0.2741, 0.8085], ["O", 0.4776, 0.1061, 0.8326], ["O", 0.6404, 0.2433, 0.6689], ["Sc", 0.8368, 0.895, 0.8285], ["Al", 0.4249, 0.6627, 0.5785], ["Al", 0.9882, 0.0539, 0.6959], ["O", 0.345, 0.0022, 0.7336], ["O", 0.8514, 0.3831, 0.6392], ["Sc", 0.7248, 0.1944, 0.7213], ["Al", 0.0657, 0.2862, 0.9024], ["Al", 0.8264, 0.0396, 0.5899], ["O", 0.4678, 0.3624, 0.8661], ["O", 0.4826, 0.8163, 0.7542], ["Al", 0.2357, 0.7835, 0.6347], ["O", 0.0545, 0.4439, 0.912], ["O", 0.8951, 0.1815, 0.6964], ["Al", 0.0268, 0.4296, 0.5201], ["Al", 0.0305, 0.793, 0.8754], ["O", 0.4522, 0.9475, 0.4871], ["O", 0.5659, 0.9818, 0.9066], ["O", 0.956, 0.4573, 0.4754], ["O", 0.3751, 0.4191, 0.6493], ["Sc", 0.2116, 0.629, 0.8199], ["O", 0.2482, 0.7575, 0.4874], ["O", 0.2858, 0.7981, 0.8368], ["Sc", 0.3237, 0.374, 0.9057], ["O", 0.2272, 0.0151, 0.8043], ["O", 0.5277, 0.6711, 0.5319], ["O", 0.8023, 0.0693, 0.8291], ["Al", 0.185, 0.2017, 0.5112], ["O", 0.6287, 0.4799, 0.6313], ["Al", 0.485, 0.4172, 0.6114], ["Sc", 0.4609, 0.5357, 0.8428], ["Al", 0.7342, 0.956, 0.6737], ["Sc", 0.9876, 0.8402, 0.6404], ["Sc", 0.3138, 0.4263, 0.5202], ["Sc", 0.2409, 0.1335, 0.7554], ["Sc", 0.8958, 0.1526, 0.5169], ["Al", 0.71, 0.3779, 0.6609], ["O", 0.6743, 0.2579, 0.7776], ["O", 0.314, 0.6509, 0.6235], ["O", 0.795, 0.2467, 0.5717], ["O", 0.5563, 0.459, 0.7952], ["O", 0.2318, 0.0585, 0.5337], ["O", 0.8854, 0.9343, 0.6846], ["Al", 0.8251, 0.7498, 0.9313], ["O", 0.1281, 0.5311, 0.7795], ["Sc", 0.39, 0.1681, 0.5683]]}, "definitions": "The barrier for holes is the channel's valence edge less the insulator's, and that for electrons is the insulator's conduction edge less the channel's. By our own rule, the glass's valence edge passes over one filled level for every 20 anions, which in oxides usually puts it 0.2 to 0.7 eV under the highest, and with nitrogen can put it further. Its conduction edge passes over up to as many empty levels that are spread over fewer than ten atoms.", "run_times": ["r²SCAN and HSE06 on the channel's crystal in our DFT code (8 atoms): 41 s on 16 vCPUs (AMD EPYC).", "melt, quench and vibrations of the glass with PET-MAD, 6 runs (115 atoms): 2,468 to 2,528 s each on 4 vCPUs (AMD EPYC).", "r²SCAN relaxation of the glass in our DFT code, 6 runs (115 atoms): 87 to 407 s each on 16 vCPUs (AMD EPYC, Intel Xeon).", "levels of the glass in our DFT code, once with HSE06 and twice with dielectric-dependent PBE0, 6 runs (115 atoms): 326 to 812 s each on 16 vCPUs (AMD EPYC, Intel Xeon).", "melt and quench of the insulator on the channel with PET-MAD, 10 runs (245 atoms): 1,006 to 1,972 s each on 16 vCPUs (AMD EPYC).", "r²SCAN relaxation of the stack in our DFT code, 10 runs (245 atoms): 187 to 433 s each on 16 vCPUs (Intel Xeon)."]}